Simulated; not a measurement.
{"formula": "La2CuRhO6", "space_group": "P2_1/m", "property": "relaxed structure and formation energy", "method": {"name": "r²SCAN", "program": "dft", "known_error": "On oxides and halides in our tests, it missed measured formation enthalpies by 0.07 eV per atom and volumes by 1% on average. Its competing phases and elements may have used any of our builds. Put on one zero, their energies agreed within 0.13 meV per atom in nine of ten, but about one magnetic run in fifty ended in another state."}, "notes": ["A learned potential took the relaxation's first steps, and DFT finished it. No distortion of lower symmetry was looked for, except any that an order of spins or orbitals brings, so the crystal may be unstable against one.", "The hull is built from a list of measured and predicted phases of these elements, in the same method. Most of those were relaxed by a learned potential and then loosely by DFT, which in a few left the potential's cell as it was.", "In our tests the cohesive energies of 22 transition metals missed by 0.4 eV per atom on average, and a compound carries its elements' errors in proportion.", "The states at the Fermi level are averaged over about 0.1 eV.", "A label such as La1 counts that element's sites, in the structure's order.", "The formation energy is relative to double hcp La, fcc Cu, fcc Rh and O₂ molecules.", "r²SCAN binds monovalent Cu in oxides too weakly against divalent Cu and the metal, by about 0.1 eV for each Cu atom in our test against measurement. So it makes Cu₂O unstable against CuO and Cu, though the real one is stable.", "Without a U, r²SCAN can turn an insulating oxide or halide with moments into a metal.", "r²SCAN can give a metal moments that are too large, or that the real one lacks, and can choose the wrong order."], "structure": {"cell": {"a": 7.783, "b": 7.777, "c": 8.042, "beta": 90.94}, "sites": [["La", "2e", 0.2189, 0.25, 0.2513], ["La", "2e", 0.2327, 0.25, 0.7863], ["La", "2e", 0.7232, 0.25, 0.781], ["La", "2e", 0.7268, 0.25, 0.2649], ["Cu", "2a", 0, 0, 0], ["Cu", "2b", 0.5, 0, 0], ["Rh", "2c", 0, 0, 0.5], ["Rh", "2d", 0.5, 0, 0.5], ["O", "2e", 0.0715, 0.25, 0.5288], ["O", "2e", 0.462, 0.25, 0.4354], ["O", "2e", 0.5276, 0.25, 0.0293], ["O", "2e", 0.9768, 0.25, 0.9674], ["O", "4f", 0.0413, 0.5415, 0.7439], ["O", "4f", 0.248, 0.557, 0.4547], ["O", "4f", 0.2492, 0.0281, 0.036], ["O", "4f", 0.4576, 0.0441, 0.7444]], "relaxed_in": "r²SCAN", "before_relaxation": {"source": "a guess, made by putting other elements into another crystal's structure, and relaxing or resizing it with learned potentials", "space_group": "P2_1/m", "cell": {"a": 7.659, "b": 7.639, "c": 8.334, "beta": 91.2}, "sites": [["La", "2e", 0.2193, 0.25, 0.2492], ["La", "2e", 0.2288, 0.25, 0.789], ["La", "2e", 0.7195, 0.25, 0.7821], ["La", "2e", 0.7268, 0.25, 0.257], ["Cu", "2a", 0, 0, 0], ["Cu", "2b", 0.5, 0, 0], ["Rh", "2c", 0, 0, 0.5], ["Rh", "2d", 0.5, 0, 0.5], ["O", "2e", 0.0795, 0.25, 0.5272], ["O", "2e", 0.4678, 0.25, 0.4266], ["O", "2e", 0.5258, 0.25, 0.025], ["O", "2e", 0.9728, 0.25, 0.975], ["O", "4f", 0.0419, 0.5379, 0.7385], ["O", "4f", 0.2483, 0.5549, 0.4441], ["O", "4f", 0.2494, 0.0283, 0.0337], ["O", "4f", 0.4558, 0.0458, 0.7366]]}}, "values": {"formation_energy_eV_per_atom": -2.329, "energy_above_hull_meV_per_atom": 0, "cohesive_energy_eV_per_atom": 5.75, "band_gap_eV": 0.0, "states_at_fermi_level_per_eV_per_atom": 0.38, "unenhanced_sommerfeld_coefficient_mJ_per_K2_per_mol_of_atoms": 0.89, "density_g_per_cm3": 7.37, "volume_Å3_per_atom": 12.17, "magnetic_order": "antiferromagnetic", "kind_of_order_is_decided_in_this_method": true, "net_moment_μB_per_formula_unit": 0.0, "dimensions_of_bonding": 3, "is_polar": false, "nearest_neighbours_Å": {"Cu–O": 1.97, "Rh–O": 2.01, "La–O": 2.38}, "neighbours": {"La1": "10 O at 2.38 to 3.02 Å [2 more O at 3.40 Å]", "La2 and La3": "8 O at 2.40 to 2.73 Å [more O from 2.99 Å]", "La4": "9 O (8 at 2.43 to 2.71 and 1 at 3.11 Å) [2 more O at 3.25 Å]", "Cu1 and Cu2": "6 O at 1.97 to 2.11 Å [CuO₆ octahedron]", "Rh1 and Rh2": "6 O at 2.01 to 2.04 Å [RhO₆ octahedron, angles 87 to 93°]", "O1 and O2": "2 Rh at 2.03 Å (146° apart) and 2 La at 2.38 to 2.53 Å", "O3 and O4": "2 Cu at 1.97 Å (162° apart) and 4 La (2 at 2.43 to 2.53 and 2 at 2.94 to 3.11 Å)", "O5 and O8": "1 Rh at 2.01 to 2.03 Å, 1 Cu at 2.10 to 2.11 Å (Rh–O–Cu 153 to 154°) and 3 La at 2.40 to 2.73 Å", "O6": "2 Rh at 2.02 and 2.04 Å (147° apart) and 3 La (1 at 2.43, 1 at 2.71 and 1 at 2.90 Å)", "O7": "2 Cu at 1.97 and 1.99 Å (159° apart) and 3 La (1 at 2.46, 1 at 2.62 and 1 at 2.65 Å)"}, "shortest_distances_of_other_pairs_Å": {"La–Cu": 3.16, "La–Rh": 3.25, "La–La": 3.74, "Cu–Cu": 3.89, "Rh–Rh": 3.89}, "lowest_mixture_of_other_formulas": [{"formula": "LaCu2O4", "space_group": "C2/c", "share_of_atoms": 0.35, "formation_energy_eV_per_atom": -1.852, "structure_is_from": "the Materials Project"}, {"formula": "LaRhO3", "space_group": "Pnma", "share_of_atoms": 0.333, "formation_energy_eV_per_atom": -2.389, "structure_is_from": "the Materials Project"}, {"formula": "La5Rh2O12", "space_group": "C2/m", "share_of_atoms": 0.317, "formation_energy_eV_per_atom": -2.791, "structure_is_from": "Alexandria"}], "energy_above_that_mixture_meV_per_atom": 0}, "notes_on_the_results": {"notes": ["Through its 8 to 10 O, each La shares faces with 0 to 2 La, 0 to 2 Cu and 0 to 2 Rh, edges with 3 to 5 La, 2 to 4 Cu and 2 Rh, and corners with 5 to 7 La and 0 to 2 Rh. Through its 6 O, Cu1 shares faces with 4 La, edges with 4 La, and corners with 4 Cu (Cu–O–Cu 159 to 162°) and 2 Rh. Through its 6 O, Cu2 shares faces with 2 La, edges with 6 La, and corners with 4 Cu (Cu–O–Cu 159 to 162°) and 2 Rh. Through its 6 O, each Rh shares faces with 2 La, edges with 4 La, and corners with 2 La, 2 Cu and 4 Rh (Rh–O–Rh 146 to 147°).", "Another structure of this formula, one from the Materials Project in space group P2_1/c, is level with the crystal, and has nearly the same volume.", "The relaxed crystal is itself among the listed phases, one built by analogy with a form of La₂CuSnO₆."]}, "run_times": {"relaxation_and_ground_state": ["The learned potential PET-MAD, first guess at the structure, which DFT may not use (40 atoms): 19 s on 4 vCPUs (AMD EPYC).", "r²SCAN single point, 58 runs: from 7 s (40 atoms, 36 k-points, light settings) to 9.2 min (40 atoms, 200 k-points, spin-polarised) on 16 vCPUs, summing to 82 min.", "r²SCAN relaxation, 7 runs (spin-polarised): from 1.8 min (40 atoms, 90 k-points, 7 steps) to 20 min (40 atoms, 200 k-points, 12 steps) on 16 vCPUs (Intel Xeon), summing to 53 min.", "r²SCAN single point, 4 runs (40 atoms, 36 k-points, spin-polarised, light settings): 1.8 to 9.7 min each on 16 vCPUs (Intel Xeon), summing to 22 min.", "r²SCAN single point with band energies (40 atoms, 200 k-points, bands at 220 k-points, spin-polarised): 7.2 min on 16 vCPUs (Intel Xeon).", "Together these used 44 vCPU-hours."]}}